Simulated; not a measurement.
{"formula": "TiVMo2", "space_group": "F-43m", "property": "orbital make-up of the electronic states", "method": {"name": "r²SCAN, with Löwdin's projections of the states", "program": "our DFT code", "known_error": "In our tests on 61 crystals, our DFT code and VASP agreed within 0.05 eV on a centre and 1 point on a share nine times in ten, but another choice of orbitals often changes a share by 10 to 60% of itself, and typically moves a centre by 0.1 eV, or by 0.3 for an early metal's d and 0.7 for a metal's p."}, "notes": ["Our DFT code projects the states on free atoms' orbitals, made orthogonal by Löwdin's method, and our own script averages over energy, so counts and shares are approximate.", "A shell's centre is the mean energy of the middle 80% of its filled states, over all its element's atoms, and its marks are the means around their 10% and 90% points. Its count includes its share of the bonds, so a formally empty shell has one too.", "Energies are from the Fermi level, and states are counted down to −17 eV. A shell may have gaps between its marks, so its centre is a mean and needn't be a level. Weight in a distant band can pull a mark far out, and the centre too.", "Densities of states are of both spins, and are converged to about 5%, except beside narrow peaks and in dips. Those at the Fermi level are averaged over about 0.1 eV, so beside a steep edge they take in its tail.", "The rest of the states lies in shells that aren't named, such as most elements' outer s, or in no orbital, as between the atoms. Most metals' empty p shells aren't projected on, so their neighbours' counts and shares take in part of that weight.", "The remaining notes are on the crystal's structure and ground state.", "r²SCAN can give a metal moments that are too large, or that the real one lacks, and can choose the wrong order."], "caution": "The crystal's structure or ground state is in some doubt; see the notes after the results.", "values": {"filled_shells": {"Ti 3d": {"electrons_per_atom": 2.9, "centre_eV": -1.63, "lower_mark_eV": -3.5, "upper_mark_eV": -0.3}, "V 3d": {"electrons_per_atom": 3.8, "centre_eV": -1.56, "lower_mark_eV": -3.3, "upper_mark_eV": -0.4}, "Mo 4d": {"electrons_per_atom": 5.3, "centre_eV": -2.25, "lower_mark_eV": -3.8, "upper_mark_eV": -0.7}}, "states_at_the_fermi_level_per_eV_per_atom": 0.88, "mean_states_per_eV_per_atom_in_ranges_from_the_fermi_level": {"−1.5 to 0 eV": 1.21, "−0.3 to 0 eV": 0.89, "0 to 0.3 eV": 1.0, "0 to 1.5 eV": 0.71}, "shares_at_the_fermi_level_percent": {"Mo 4d": 29, "V 3d": 29, "Ti 3d": 26, "the rest": 16}, "states_at_the_fermi_level_per_eV_per_atom_of_its_element": {"Ti 3d": 0.92, "V 3d": 1.01, "Mo 4d": 0.51}}, "structure": {"cell": {"a": 6.257}, "sites": [["Ti", "4a", 0, 0, 0], ["V", "4c", 0.25, 0.25, 0.25], ["Mo", "4b", 0.5, 0.5, 0.5], ["Mo", "4d", 0.75, 0.75, 0.75]], "relaxed_in": "r²SCAN", "starting_structure": "a calculated one from the Open Quantum Materials Database"}, "ground_state": {"method": "r²SCAN", "program": "our DFT code", "energy_above_hull_meV_per_atom": 52, "magnetic_order": "antiferromagnetic"}, "notes_on_the_results": {"notes": ["Within 1.5 eV of the Fermi level the density of states, per eV and atom and averaged over about 0.1 eV, is highest (1.65) at −0.80 eV. Within 1.5 eV of the Fermi level it is lowest (0.48) at +1.10 eV.", "The remaining notes are on the crystal's structure and ground state.", "In its magnetic order, a distortion strains the crystal by up to 0.4%, which is averaged out in the structure that is given."]}, "run_times": {"this_property": ["Our DFT code, r²SCAN single point with density of states (8 atoms, 10×10×10 k-mesh, 17×17×17 k-mesh for the density of states, spin-polarised): 83 s on 16 vCPUs (AMD EPYC)."]}}